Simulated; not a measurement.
{"formula": "Gd3Ni8Sn4", "space_group": "P6_3mc", "property": "relaxed structure and formation energy", "method": {"name": "r²SCAN", "program": "dft", "known_error": "On magnetic metals in our tests, it missed measured formation enthalpies by 0.08 eV per atom and volumes by 2% on average. Its competing phases and elements may have used any of our builds. Put on one zero, their energies agreed within 0.13 meV per atom in nine of ten, but about one magnetic run in fifty ended in another state."}, "notes": ["A learned potential took the relaxation's first steps, and DFT finished it. No distortion of lower symmetry was looked for, except any that an order of spins or orbitals brings, so the crystal may be unstable against one.", "The values with spin–orbit coupling rest on a further run, with no atom moved and the spins started along c. All the others leave it out.", "The hull is built from a list of measured and predicted phases of these elements, in the same method. Most of those were relaxed by a learned potential and then loosely by DFT, which in a few left the potential's cell as it was.", "In our tests the cohesive energies of 22 transition metals missed by 0.4 eV per atom on average, and a compound carries its elements' errors in proportion.", "The states at the Fermi level are averaged over about 0.1 eV.", "A label such as Ni1 counts that element's sites, in the structure's order.", "Our list of phases has no other structure of this formula, so none was compared.", "r²SCAN puts grey tin, the reference for Sn, about 0.1 eV per atom too far below white tin, the metal (against the real difference in Mehl et al., arXiv:2010.07168). So a metal's formation energy can be about 0.1 eV too high for each Sn atom, as our fit to measured intermetallics also finds, with a wide scatter. That changes its energy above the hull only where elemental Sn is a competing phase.", "r²SCAN can give a metal moments that are too large, or that the real one lacks, and can choose the wrong order."], "values": {"formation_energy_eV_per_atom": -0.442, "energy_above_hull_meV_per_atom": 3, "cohesive_energy_eV_per_atom": 4.6, "band_gap_eV": 0.0, "states_at_fermi_level_per_eV_per_atom": 0.85, "unenhanced_sommerfeld_coefficient_mJ_per_K2_per_mol_of_atoms": 2.0, "density_g_per_cm3": 9.28, "volume_Å3_per_atom": 16.89, "magnetic_order": "ferromagnetic", "kind_of_order_is_decided_in_this_method": true, "net_moment_μB_per_formula_unit": 23.61, "formation_energy_with_spin_orbit_eV_per_atom": -0.443, "band_gap_with_spin_orbit_eV": 0.0, "states_at_fermi_level_with_spin_orbit_per_eV_per_atom": 0.85, "dimensions_of_bonding": 3, "is_polar": true, "nearest_neighbours_Å": {"Ni–Ni": 2.4, "Ni–Sn": 2.55, "Gd–Ni": 3.06}, "neighbours": {"Gd": "8 Ni at 3.06 to 3.48 Å, 6 Sn at 3.18 to 3.26 Å and 2 Gd at 3.68 Å", "Ni1": "9 Ni (3 at 2.40, 3 at 2.50 and 3 at 2.54 Å) and 3 Sn at 2.62 Å [icosahedron]", "Ni2": "4 Sn (3 at 2.55 and 1 at 2.74 Å) and 6 Gd (3 at 3.13 and 3 at 3.31 Å)", "Ni3": "7 Ni at 2.40 to 2.73 Å, 3 Sn (1 at 2.58 and 2 at 2.61 Å) and 2 Gd at 3.08 Å [icosahedron]", "Ni4": "4 Ni (1 at 2.52, 1 at 2.54 and 2 at 2.60 Å), 4 Sn (1 at 2.60, 2 at 2.72 and 1 at 2.74 Å) and 4 Gd (2 at 3.06 and 2 at 3.48 Å)", "Sn1": "4 Ni (3 at 2.60 and 1 at 2.74 Å) and 6 Gd (3 at 3.23 and 3 at 3.26 Å)", "Sn2": "8 Ni at 2.55 to 2.74 Å and 4 Gd (2 at 3.18 and 2 at 3.24 Å) [distorted icosahedron]"}, "shortest_distances_of_other_pairs_Å": {"Sn–Sn": 3.81}, "lowest_mixture_of_other_formulas": [{"formula": "GdNi4Sn2", "space_group": "I4/mcm", "share_of_atoms": 0.467, "formation_energy_eV_per_atom": -0.378, "structure_is_by_analogy": true}, {"formula": "GdNiSn", "space_group": "Pnma", "share_of_atoms": 0.3, "formation_energy_eV_per_atom": -0.653}, {"formula": "GdNi5Sn", "space_group": "P6_3/mmc", "share_of_atoms": 0.233, "formation_energy_eV_per_atom": -0.312, "structure_is_by_analogy": true}], "energy_above_that_mixture_meV_per_atom": 3}, "structure": {"cell": {"a": 8.844, "c": 7.48}, "sites": [["Gd", "6c", 0.4719, 0.5281, 0], ["Ni", "2a", 0, 0, 0.2185], ["Ni", "2b", "1/3", "2/3", 0.3082], ["Ni", "6c", 0.1031, 0.8969, 0.9768], ["Ni", "6c", 0.1637, 0.8363, 0.6631], ["Sn", "2b", "1/3", "2/3", 0.6748], ["Sn", "6c", 0.1668, 0.8332, 0.2965]], "relaxed_in": "r²SCAN", "before_relaxation": {"source": "a calculated one from the Open Quantum Materials Database", "space_group": "P6_3mc", "cell": {"a": 8.901, "c": 7.506}, "sites": [["Gd", "6c", 0.4725, 0.5275, 0], ["Ni", "2a", 0, 0, 0.2182], ["Ni", "2b", "1/3", "2/3", 0.3099], ["Ni", "6c", 0.1052, 0.8948, 0.9755], ["Ni", "6c", 0.1647, 0.8353, 0.6613], ["Sn", "2b", "1/3", "2/3", 0.6816], ["Sn", "6c", 0.1671, 0.8329, 0.2958]]}}, "notes_on_the_results": {"notes": ["The formation energy is relative to ferromagnetic hcp Gd, ferromagnetic fcc Ni and grey Sn.", "The relaxed crystal is itself among the listed phases, one from OQMD."]}, "run_times": {"relaxation_and_ground_state": ["The learned potential PET-OMat, first guess at the structure, which DFT may not use (30 atoms): 10 s on 4 vCPUs (Intel Xeon).", "r²SCAN single point, 8 runs (30 atoms, spin-polarised): from 3.0 min (3×3×3 k-mesh) to 19 min (150 k-points, light settings) on 4 vCPUs (Intel Xeon), summing to 63 min.", "r²SCAN single point, 3 runs (30 atoms, spin-polarised): from 84 s (150 k-points, light settings) to 90 s (200 k-points) on 16 vCPUs, summing to 4.3 min.", "r²SCAN relaxation, 3 runs (30 atoms, 5×5×5 k-mesh, spin-polarised): from 9 s (5 steps) to 10 s (4 steps) on one H100 GPU, summing to 29 s.", "r²SCAN single point, 2 runs (30 atoms, 150 k-points, spin-polarised, light settings): 38 to 55 min each on 4 vCPUs (Intel Xeon).", "r²SCAN single point (30 atoms, 150 k-points, spin-polarised, light settings): 33 s on one H100 GPU.", "r²SCAN single point (60 atoms, 108 k-points, spin-polarised, light settings): 84 min on 16 vCPUs (AMD EPYC).", "r²SCAN single point with band energies (30 atoms, 252 k-points, bands at 68 k-points, spin-polarised): 9 s on one H100 GPU.", "r²SCAN single point with density of states (30 atoms, 4×4×4 k-mesh, 8×8×8 k-mesh for the density of states, spin-polarised): 7 s on one H100 GPU.", "r²SCAN+SOC single point with density of states (30 atoms, 4×4×4 k-mesh, 8×8×8 k-mesh for the density of states): 10 s on one H100 GPU.", "Together these used 34 vCPU-hours and 89 s of an H100."]}}